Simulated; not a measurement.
{"formula": "C6H6CaCl2N2O", "space_group": "Pc", "property": "Bader charges", "method": {"name": "r²SCAN+rVV10, with Bader's analysis of the density", "program": "our DFT code", "known_error": "In our tests on over 100 crystals, our DFT code's and VASP's mean charges of an element differed by 0.01 e in the median, and by about 0.3 e at most, in perchlorates, where our DFT code's match a calculation with all the electrons."}, "notes": ["Sites are numbered by element in the order of the structure's list, and are given only where an element's atoms differ by 0.05 e or more.", "A Bader charge is not an oxidation state: in a salt it's usually smaller, and in an alloy it also counts how the atoms share the space.", "Our own script averages the atoms' charges, and gives any maximum of the density on a bond between two like atoms of a non-metal or metalloid to those atoms.", "The remaining notes are on the crystal's structure and ground state.", "The gap in r²SCAN+rVV10 is typically 20 to 30% too narrow, by our tests."], "values": {"mean_charges_e": {"Ca": 1.61, "C": 0.43, "O": -1.28, "N": -1.34, "H": 0.23, "Cl": -0.8}, "charges_of_unlike_sites_e": {"C1": -0.01, "C2": 0.57, "C3": -0.04, "C4": -0.03, "C5": 1.55, "C6": 0.52, "H1": 0.12, "H2": 0.11, "H3": 0.48, "H4": 0.48, "H5": 0.08, "H6": 0.12}, "mean_basin_volumes_Å3": {"Ca": 12.7, "C": 9.8, "O": 18.3, "N": 16.2, "H": 5.1, "Cl": 34.5}}, "structure": {"cell": {"a": 3.883, "b": 8.152, "c": 14.905, "beta": 98.07}, "sites": [["Ca", "2a", 0.004, 0.073, -0.0036], ["C", "2a", -0.0424, 0.4516, 0.3148], ["C", "2a", 0.0192, 0.2203, 0.7849], ["C", "2a", 0.0512, 0.4973, 0.7328], ["C", "2a", 0.0762, 0.3296, 0.7166], ["C", "2a", 0.152, 0.2593, 0.6295], ["C", "2a", 0.9078, 0.4307, 0.8789], ["O", "2a", 0.0848, 0.1125, 0.6121], ["N", "2a", 0.2874, 0.3566, 0.5717], ["N", "2a", 0.9439, 0.2692, 0.8654], ["H", "2a", 0.0411, 0.0894, 0.7742], ["H", "2a", 0.0942, 0.4123, 0.1823], ["H", "2a", 0.3587, 0.4747, 0.5855], ["H", "2a", 0.3495, 0.304, 0.5141], ["H", "2a", 0.8371, 0.4655, 0.9442], ["H", "2a", 0.9245, 0.3229, 0.3291], ["Cl", "2a", 0.4656, 0.1037, 0.4114], ["Cl", "2a", 0.5446, 0.2603, 0.0727]], "relaxed_in": "r²SCAN+rVV10", "starting_structure": "a measured one from the Crystallography Open Database"}, "ground_state": {"method": "r²SCAN+rVV10", "program": "our DFT code", "energy_above_hull_meV_per_atom": 167, "magnetic_order": "none"}, "notes_on_the_results": {"notes": ["The basins leave out 5% of the cell, where the density is under 0.001 electrons per bohr³."]}, "run_times": {"this_property": ["Our DFT code, r²SCAN+rVV10 single point with Bader charges (36 atoms, 84 k-points): 27 s on 16 vCPUs (AMD EPYC)."]}}